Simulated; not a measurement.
{"fragment": "CH3CH2CHC", "formula": "C4H6", "face": "hexagonal MoSi₂(10-11)", "about": "Part of a network of reactions for the thermal atomic layer deposition of MoSi2 on itself. The slab was cut from the crystal at rev-vdW-DF2's lattice (a = 4.612, c = 6.600 Å), and is 6.8 Å thick, with its lowest 45% of atoms held and Si outermost. In rev-vdW-DF2 it had the lowest surface energy, by only 0.7%, of 24 endings of 6 low-index faces that aren't polar, each in its smallest cell, at chemical potentials midway between those of the film's equilibria with its two neighbouring solids. In rev-vdW-DF2's tests of this slab with Cl, CO and an adatom, a finer k-mesh than the energies' moved an energy of adsorption by up to 0.02 eV (1.5%), a wider cell (where the site was the same) by 0.02 eV (1.3%), and more held layers by 0.03 eV (2.0%), where the percentages are of those energies' mean size. The solid MoSi2 of a cycle's reactions is the usual form, against which this one's static energy is +0.028 eV an atom in rev-vdW-DF2. The film is taken to be this form of the crystal, though it may grow in another, or be amorphous.", "method": "Plane-wave PAW DFT. rev-vdW-DF2 made the structures and vibrations, from starts that learned potentials proposed, and r²SCAN+rVV10, optB88-vdW and RPBE are single points on those structures. optB88-vdW is close kin to rev-vdW-DF2, so their agreement shows little, and RPBE has no dispersion, so it binds large fragments too weakly. A star marks what is adsorbed. Each fragment is alone in its cell on a clean face, where a film that grows is crowded and rough. Energies are electronic, with no zero-point energy unless they say so. The slab is Mo18Si42, with its lowest 27 atoms held, in a cell of 1.07 nm² by 25 Å, with a dipole correction. Its k-mesh is 2×2 shifted for structures and 3×3 for energies, which are extrapolated from a Gaussian smearing of 0.2 eV. Each energy had a search for lower electronic states. rev-vdW-DF2's also tested for a magnet, and the other methods have spin only where it found one. Free molecules and solids were relaxed in rev-vdW-DF2 too, in cells and meshes of their own, and each method has one cutoff for them and the slab. Atoms count as bonded within 1.22 times the sum of their covalent radii plus 0.1 Å, and hollows of different stacking aren't told apart. Wavenumbers are with the slab held still, so by the reduced mass the stretch of a bond to one of its atoms is too low, by up to about half where that atom is much the lighter.", "search": "The learned potential PET-MAD relaxed 112 starts, which were made by docking it at random sites. It then tried 64 changes to the lowest. Another learned potential relaxed 144 more starts. DFT relaxed 5 of the proposed structures.", "known_errors": ["Against 9 binding energies of H, O and small molecules on Ru, Rh and Ir, derived from measurements, the mean absolute error was 0.33 eV (29% of the mean size) in rev-vdW-DF2, 0.49 (43%) in r²SCAN+rVV10, 0.33 (29%) in optB88-vdW and 0.29 (25%) in RPBE. In rev-vdW-DF2, all of them were too strong. RPBE's error is mostly that of NH₃ and two alkanes, which it binds too weakly or not at all. In rev-vdW-DF2, 7 differences between them of over 0.2 eV (0.61 on average) were 25% off, and 100% had the right sign. So rev-vdW-DF2 missed our pass mark (0.2 eV and 25%, with differences under 50% off and 85% right in sign). Trends between faces are barely tested. No measured case had a halogen, a precursor or a large ligand, or was on Mo or a compound.", "A random 75 early fragments were searched again, about three times as hard and from another seed. In rev-vdW-DF2 that found a state over 0.1 eV lower (3% of a mean formation energy) in 6 of them, by at most 0.8 eV. The larger ones among them had had about 50 to 65 starts on PET-MAD, where later ones have 112."], "first_starts_that_became_something_else_on_PET-MAD": {"CH3CH2CCH*": 1}, "formation_energy_eV": {"reaction": "4 CH4(g) → CH3CH2CHC* + 5 H2(g)", "rev-vdW-DF2": 3.0, "r²SCAN+rVV10": 3.4, "optB88-vdW": 2.97, "RPBE": 4.23, "range": "1.26 eV, 37% of their mean size (0.43 eV without RPBE)", "signs": "agree"}, "in_rev-vdW-DF2": {"bonded": "C to 1 Mo and 2 Si; C to 1 Mo", "bonds_to_the_slab_Å": {"C1–Si(s)": [1.91, 1.92], "C1–Mo(s)": [2.25], "C2–Mo(s)": [2.58]}, "own_bonds_Å": {"C1–C2": 1.41, "C2–C4": 1.51, "C4–C7": 1.54}, "bader_charge_e": -1.45, "bader_charges_e": {"C1": -1.46, "C2": -0.1, "C4": 0.06, "C7": 0.03}, "work_function_eV": {"clean": 5.07, "with_it": 4.58}, "d_band_centre_of_the_bonded_atoms_when_clean_eV": -0.1, "largest_move_of_a_slab_atom_Å": 0.27, "wavenumbers_cm-1": "43 84 123 161 227 272 409 451 508 661 786 848 884 984 1042 1097 1234 1239 1284 1353 1394 1425 1441 1451 2938 2941 2970 2983 3010 3014", "poses_and_their_eV_above_it_on_the_structures_mesh": [["C to 1 Mo and 2 Si; C to 1 Mo", 0.0], ["C to 1 Mo and 3 Si; C to 1 Si", 0.22], ["C to 1 Mo and 2 Si; C to 1 Si", 0.28], ["C to 1 Mo and 2 Si; C to 1 Si", 0.37]], "structure_Å": "C1 0.00 0.00 0.58; C2 -0.99 -0.65 1.34; H3 -0.85 -1.72 1.52; C4 -1.82 0.05 2.39; H5 -2.73 -0.54 2.61; H6 -2.16 1.03 2.02; C7 -1.00 0.23 3.67; H8 -0.64 -0.74 4.05; H9 -0.12 0.87 3.49; H10 -1.61 0.69 4.46; Mo(s) -1.29 -0.44 -1.21; Si(s) 1.19 -1.00 -0.53; Si(s) 0.01 1.86 0.13"}, "run_times": ["a search for a fragment's poses with the learned potential PET-MAD (70 atoms): 653 s on 16 vCPUs (Intel Xeon).", "relaxations with a learned potential, and not DFT (70 atoms): 13 s on one shared H100.", "rev-vdW-DF2 relaxation of a slab, 6 runs (60 to 70 atoms): 35 to 225 s each on 16 vCPUs (AMD EPYC, Intel Xeon).", "rev-vdW-DF2 single point on a slab, with a search for lower electronic states, 3 runs (60 to 70 atoms): 21 to 174 s each on 16 vCPUs (AMD EPYC, Intel Xeon).", "r²SCAN+rVV10 single point on a slab, with a search for lower electronic states, 2 runs (60 to 70 atoms): 59 to 94 s each on 16 vCPUs (AMD EPYC, Intel Xeon).", "optB88-vdW single point on a slab, with a search for lower electronic states, 2 runs (60 to 70 atoms): 38 to 82 s each on 16 vCPUs (Intel Xeon).", "RPBE single point on a slab, with a search for lower electronic states, 2 runs (60 to 70 atoms): 33 to 50 s each on 16 vCPUs (Intel Xeon).", "rev-vdW-DF2 force constants of an adsorbate by finite differences in the DFT code, 2 runs (70 atoms): 365 to 510 s each on 16 vCPUs (Intel Xeon)."]}